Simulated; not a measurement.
{"fragment": "AlI3", "formula": "AlI3", "face": "Cu(111)", "about": "Part of a network of reactions for the thermal atomic layer deposition of Cu on itself. The slab was cut from the crystal at rev-vdW-DF2's lattice (a = 3.608 Å), and is 6.2 Å thick, with its lowest 50% of atoms held. In rev-vdW-DF2's tests of this slab with Cl, CO and an adatom, a finer k-mesh than the energies' moved an energy of adsorption by up to 0.02 eV (1.4%), a wider cell (where the site was the same) by 0.03 eV (2.2%), and more held layers by 0.04 eV (3.0%), where the percentages are of those energies' mean size.", "method": "Plane-wave PAW DFT. rev-vdW-DF2 made the structures and vibrations, from starts that learned potentials proposed, and r²SCAN+rVV10, optB88-vdW and RPBE are single points on those structures. optB88-vdW is close kin to rev-vdW-DF2, so their agreement shows little, and RPBE has no dispersion, so it binds large fragments too weakly. A star marks what is adsorbed. Each fragment is alone in its cell on a clean face, where a film that grows is crowded and rough. Energies are electronic, with no zero-point energy unless they say so. The slab is Cu64, with its lowest 32 atoms held, in a cell of 0.90 nm² by 22.5 Å, with a dipole correction. Its k-mesh is 2×2 shifted for structures and 4×4 shifted for energies, which are extrapolated from a Gaussian smearing of 0.2 eV. Each energy had a search for lower electronic states. rev-vdW-DF2's also tested for a magnet, and the other methods have spin only where it found one. Free molecules and solids were relaxed in rev-vdW-DF2 too, in cells and meshes of their own, and each method has one cutoff for them and the slab. Atoms count as bonded within 1.22 times the sum of their covalent radii plus 0.1 Å, and hollows of different stacking aren't told apart. Wavenumbers are with the slab held still, so by the reduced mass the stretch of a bond to one of its atoms is too low, by up to about half where that atom is much the lighter.", "search": "The learned potential PET-MAD relaxed 112 starts, which were made by bringing the free molecule down onto the face, and as that could put its centre on the slab, 48 more that were docked. It then tried 64 changes to the lowest. Another learned potential relaxed 144 more starts. DFT relaxed 5 of the proposed structures.", "known_errors": ["Against 9 binding energies of H, O and small molecules on Ru, Rh and Ir, derived from measurements, the mean absolute error was 0.33 eV (29% of the mean size) in rev-vdW-DF2, 0.49 (43%) in r²SCAN+rVV10, 0.33 (29%) in optB88-vdW and 0.29 (25%) in RPBE. In rev-vdW-DF2, all of them were too strong. RPBE's error is mostly that of NH₃ and two alkanes, which it binds too weakly or not at all. In rev-vdW-DF2, 7 differences between them of over 0.2 eV (0.61 on average) were 25% off, and 100% had the right sign. So rev-vdW-DF2 missed our pass mark (0.2 eV and 25%, with differences under 50% off and 85% right in sign). Trends between faces are barely tested. No measured case had a halogen, a precursor or a large ligand, or was on Mo or a compound.", "In all 26 whole reactions that were checked against tabulated enthalpies (of metal halides, carbonyls and RuO₄), all four methods put the way from the gaseous precursor to the film too far uphill, by a mean 1.6 to 1.9 eV a molecule (47% to 57% of the mean size). Their spread doesn't show this error, and how it's shared among the steps is unknown.", "A random 75 early fragments were searched again, about three times as hard and from another seed. In rev-vdW-DF2 that found a state over 0.1 eV lower (3% of a mean formation energy) in 6 of them, by at most 0.8 eV. The larger ones among them had had about 50 to 65 starts on PET-MAD, where later ones have 112."], "first_starts_that_became_something_else_on_PET-MAD": {"AlI* + 2 I*": 13, "AlI2* + I*": 8}, "adsorption_energy_eV": {"reaction": "AlI3(g) → AlI3*", "rev-vdW-DF2": -2.37, "r²SCAN+rVV10": -2.89, "optB88-vdW": -2.34, "RPBE": -0.95, "range": "1.94 eV, 91% of their mean size (0.55 eV without RPBE)", "signs": "agree"}, "formation_energy_eV": {"reaction": "Al(solid) + 3 HI(g) → AlI3* + 1.5 H2(g)", "rev-vdW-DF2": -5.08, "r²SCAN+rVV10": -5.73, "optB88-vdW": -5.29, "RPBE": -3.63, "range": "2.10 eV, 43% of their mean size (0.65 eV without RPBE)", "signs": "agree"}, "desorption": {"about": "Whole, by detailed balance with an ideal gas, assuming that every collision sticks with no barrier, on 15 sites a nm². It may react sooner. The adsorbate's atoms vibrate harmonically on a rigid slab, with imaginary modes and those under 50 cm⁻¹ raised to that, which understates the entropy of what is loosely bound.", "°C": [200, 300, 400], "rev-vdW-DF2_zero_point_change_on_adsorbing_eV": 0.0, "free_energy_of_adsorption_at_10_Pa_eV": {"rev-vdW-DF2": [-1.07, -0.81, -0.56], "r²SCAN+rVV10": [-1.59, -1.33, -1.08], "optB88-vdW": [-1.04, -0.78, -0.52], "RPBE": [0.35, 0.61, 0.86]}, "log10_rate_constant_per_s": {"rev-vdW-DF2": [-7.8, -3.6, -0.6], "r²SCAN+rVV10": [-13.3, -8.1, -4.5], "optB88-vdW": [-7.4, -3.3, -0.4], "RPBE": [7.4, 8.9, 10.0], "range": [20.7, 17.0, 14.5], "range_without_RPBE": [5.9, 4.8, 4.1]}}, "in_rev-vdW-DF2": {"bonded": "Al to 3 Cu; I to 3 Cu (×2)", "bonds_to_the_slab_Å": {"Al1–Cu(s)": [2.49, 2.51, 2.51], "I3–Cu(s)": [2.76, 2.88, 3.03], "I4–Cu(s)": [2.77, 2.77, 2.86]}, "own_bonds_Å": {"Al1–I2": 2.51, "Al1–I3": 2.82, "Al1–I4": 2.98}, "bader_charge_e": 0.13, "bader_charges_e": {"Al1": 1.57, "I2": -0.68, "I3": -0.41, "I4": -0.35}, "work_function_eV": {"clean": 5.02, "with_it": 4.98}, "d_band_centre_of_the_bonded_atoms_when_clean_eV": -2.44, "largest_move_of_a_slab_atom_Å": 0.06, "wavenumbers_cm-1": "18 19 27 35 50 55 71 75 89 146 190 383", "poses_and_their_eV_above_it_on_the_structures_mesh": [["Al to 3 Cu; I to 3 Cu (×2)", 0.0], ["Al to 3 Cu; I to 3 Cu; I to 2 Cu", 0.04], ["Al to 3 Cu; I to 2 Cu; I to 3 Cu", 0.04]], "structure_Å": "Al1 0.00 0.00 2.02; I2 -1.24 -0.59 4.12; I3 1.36 2.42 2.48; I4 2.54 -1.51 2.38; Cu(s) -1.33 -0.72 0.02; Cu(s) 1.20 -0.74 -0.03; Cu(s) -0.08 1.48 -0.01; Cu(s) 2.53 1.51 0.01; Cu(s) 1.22 3.71 0.05; Cu(s) 3.81 -0.71 0.05; Cu(s) 2.50 -2.97 0.03"}, "run_times": ["a search for a fragment's poses with the learned potential PET-MAD (68 atoms): 1,120 s on 16 vCPUs (Intel Xeon).", "relaxations with a learned potential, and not DFT (68 atoms): 30 s on one shared H100.", "rev-vdW-DF2 relaxation of a slab, 6 runs (64 to 68 atoms): 33 to 237 s each on 16 vCPUs (AMD EPYC, Intel Xeon).", "rev-vdW-DF2 single point on a slab, with a search for lower electronic states, 3 runs (64 to 68 atoms): 61 to 797 s each on 16 vCPUs (AMD EPYC, Intel Xeon).", "r²SCAN+rVV10 single point on a slab, with a search for lower electronic states, 2 runs (64 to 68 atoms): 122 to 156 s each on 16 vCPUs (AMD EPYC).", "optB88-vdW single point on a slab, with a search for lower electronic states, 2 runs (64 to 68 atoms): 51 to 108 s each on 16 vCPUs (AMD EPYC).", "RPBE single point on a slab, with a search for lower electronic states, 2 runs (64 to 68 atoms): 42 to 56 s each on 16 vCPUs (AMD EPYC, Intel Xeon).", "rev-vdW-DF2 force constants of an adsorbate by finite differences in the DFT code (68 atoms): 184 s on 16 vCPUs (AMD EPYC)."]}